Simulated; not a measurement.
{"formula": "KAgHfCl6", "space_group": "P-31c", "property": "spin–orbit splittings at the band edges", "method": {"name": "r²SCAN with spin–orbit coupling", "program": "dft", "known_error": "In our tests on 11 semiconductors with no atom heavier than tellurium, r²SCAN's split-off energies were typically 5% under the measured ones (in Carrier and Wei, arXiv:cond-mat/0403409), while its gaps are usually too narrow, and its spin splittings have had only one test against measurement (Sakano et al., arXiv:1205.3005)."}, "notes": ["The bands, and so the gap, were made self-consistent with spin–orbit coupling, with no atom moved.", "The crystal has an inversion, which with time reversal keeps every level twofold, so no band's spins are split.", "The remaining notes are on the crystal's structure and ground state.", "r²SCAN+rVV10 puts Cu's and Ag's filled d levels too high, so such a compound's gap is typically 1 to 2 eV too narrow, and can close."], "structure": {"cell": {"a": 6.834, "c": 12.708}, "sites": [["K", "2b", 0, 0, 0], ["Ag", "2c", "1/3", "2/3", 0.25], ["Hf", "2d", "2/3", "1/3", 0.25], ["Cl", "12i", 0.0316, 0.3847, 0.6373]], "relaxed_in": "r²SCAN+rVV10", "starting_structure": "a calculated one from the Alexandria database"}, "values": {"r²SCAN_gap_without_the_coupling_eV": 3.31, "r²SCAN_gap_with_the_coupling_eV": 3.22, "valence_top_at": "Γ", "conduction_bottom_at": "Γ", "valence_spin_splitting_meV": 0, "valence_spin_splitting_coefficient_α_eV_Å": 0, "conduction_spin_splitting_meV": 0, "conduction_spin_splitting_coefficient_α_eV_Å": 0}, "ground_state": {"method": "r²SCAN+rVV10", "program": "dft", "energy_above_hull_meV_per_atom": 31, "magnetic_order": "none"}, "notes_on_the_results": {"notes": ["Without the coupling, neither edge is a threefold level that lies clear of the other bands, so no split-off energy is given."]}, "run_times": {"this_property": ["r²SCAN single point, 2 runs (18 atoms): 10 s (32 k-points) and 18 s (75 k-points) on 4 vCPUs (Intel Xeon).", "r²SCAN single point with band energies (18 atoms, 32 k-points, bands at 24 k-points): 8 s on 16 vCPUs (Intel Xeon).", "r²SCAN single point with band energies (18 atoms, 32 k-points, bands at 3 k-points): 21 s on 4 vCPUs (Intel Xeon).", "r²SCAN+SOC single point with band energies (18 atoms, 32 k-points, with a search for the band edges over many further k-points): 18 s on 16 vCPUs (Intel Xeon).", "Together these used 10 vCPU-minutes."]}}